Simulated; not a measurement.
{"formula": "Rb2WF7", "space_group": "Pmn2_1", "property": "relaxed structure and formation energy", "method": {"name": "r²SCAN+U (U = 3 eV on W)", "program": "dft", "known_error": "On oxides and halides with a U in our tests, it missed measured formation enthalpies by 0.03 eV per atom and volumes by 1% on average. Its competing phases and elements may have used any of our builds. Put on one zero, their energies agreed within 0.13 meV per atom in nine of ten, but about one magnetic run in fifty ended in another state."}, "notes": ["A learned potential took the relaxation's first steps, and DFT finished it. No distortion of lower symmetry was looked for, except any that an order of spins or orbitals brings, so the crystal may be unstable against one.", "The values with spin–orbit coupling rest on a further run, with no atom moved and the spins started along c. All the others leave it out.", "The hull is built from a list of measured and predicted phases of these elements, in the same method. Most of those were relaxed by a learned potential and then loosely by DFT, which in a few left the potential's cell as it was.", "The energies of the metals with a U, and of O₂, F₂ and Cl₂, each have a shift that is fitted to measured formation enthalpies.", "In our tests on fluorides of Cr and Co, the method favoured the metal's higher valence by about 0.2 eV per metal atom, which bears on the energy above the hull.", "A label such as Rb1 counts that element's sites, in the structure's order.", "The formation energy is relative to bcc Rb, W's fitted energy and F₂'s fitted energy.", "The formation energy isn't corrected for spin–orbit coupling.", "The gap in r²SCAN+U may be too narrow, but a U on Mo or W can also open a gap in a crystal that is really a metal.", "The magnetic orders were compared without spin–orbit coupling, which is strong on W, and can change which is lowest.", "r²SCAN+U can choose the wrong magnetic order, or give one to a crystal that really has none.", "A U can give moments to a compound with one d electron that really has none, as it does the metal SrVO₃, and VO₂, whose ions really pair.", "With a U, an order of the d orbitals can distort a crystal far more than it really does."], "caution": "Some of these results are doubtful; see the notes after them.", "structure": {"cell": {"a": 6.018, "b": 10.349, "c": 5.873}, "sites": [["Rb", "2a", 0, 0.0063, 0], ["Rb", "2a", 0, 0.3573, 0.4968], ["W", "2a", 0, 0.7593, 0.5088], ["F", "2a", 0, 0.9499, 0.4941], ["F", "4b", 0.193, 0.6089, 0.5231], ["F", "4b", 0.2098, 0.7976, 0.2631], ["F", "4b", 0.2205, 0.8047, 0.741]], "relaxed_in": "r²SCAN+U (U = 3 eV on W)", "before_relaxation": {"source": "a guess, made by putting other elements into another crystal's structure, and relaxing or resizing it with learned potentials", "space_group": "Pmmn", "origin_choice": 2, "cell": {"a": 5.859, "b": 5.947, "c": 10.363}, "sites": [["Rb", "2a", 0.25, 0.25, 0.1401], ["Rb", "2b", 0.25, 0.75, 0.5029], ["W", "2a", 0.25, 0.25, 0.7409], ["F", "2a", 0.25, 0.25, 0.5502], ["F", "4e", 0.25, 0.053, 0.8902], ["F", "8g", 0.0122, 0.0321, 0.7004]]}}, "values": {"formation_energy_eV_per_atom": -3.008, "energy_above_hull_meV_per_atom": 0, "band_gap_eV": 2.05, "gap_is_direct": false, "least_direct_gap_eV": 2.1, "density_g_per_cm3": 4.43, "volume_Å3_per_atom": 18.29, "magnetic_order": "ferromagnetic", "kind_of_order_is_decided_in_this_method": false, "net_moment_μB_per_formula_unit": 1.0, "band_gap_with_spin_orbit_eV": 2.04, "dimensions_of_bonding": 3, "is_polar": true, "nearest_neighbours_Å": {"W–F": 1.94, "Rb–F": 2.81}, "neighbours": {"Rb1": "12 F at 2.90 to 3.04 Å [distorted RbF₁₂ cuboctahedron]", "Rb2": "10 F (6 at 2.81 to 2.86 and 4 at 3.36 to 3.62 Å) [1 more F at 4.22 Å]", "W": "7 F (2 at 1.94, 4 at 1.96 and 1 at 1.97 Å)", "F1": "1 W at 1.97 Å and 4 Rb (1 at 2.96, 1 at 3.03 and 2 at 3.04 Å)", "F2": "1 W at 1.94 Å and 3 Rb (1 at 2.86, 1 at 3.36 and 1 at 3.62 Å)", "F3 and F4": "1 W at 1.96 Å and 3 Rb at 2.81 to 3.02 Å"}, "shortest_distances_of_other_pairs_Å": {"Rb–W": 3.85}, "lowest_mixture_of_other_formulas": [{"formula": "Rb3WF8", "space_group": "P6_3mc", "share_of_atoms": 0.6, "formation_energy_eV_per_atom": -3.002, "structure_is_by_analogy": true}, {"formula": "RbWF6", "space_group": "P-1", "share_of_atoms": 0.4, "formation_energy_eV_per_atom": -2.958, "structure_is_by_analogy": true}], "energy_above_that_mixture_meV_per_atom": -23}, "notes_on_the_results": {"notes": ["The lowest orders that were compared lie within 1 meV per magnetic atom of each other, so in this method the crystal would order only below about 10 K, if at all, unless other pairs of spins couple more strongly.", "The crystal's relaxation began in space group Pmmn with 20 atoms in the primitive cell, and didn't keep that symmetry.", "Another structure of this formula, one built by analogy with a form of Rb₂TaF₇, in space group Pmmn, is level with the crystal, and has nearly the same volume.", "The magnetic order is undecided, since the lowest states are too close to rank with confidence.", "Occupations of the d shells' natural orbitals, out of 1 for each spin, with U = 3 eV on W: W, majority 0.97, 0.30 × 2, 0.28, 0.24 and minority 0.29 × 2, 0.27, 0.22, 0.18.", "The electrons with a U may settle in several states, and this is the lowest that a search found in this cell. The orbitals with a U have less symmetry than the starting structure, and the atoms were free to follow.", "The band gap is indirect, from the zone-boundary point k = (0.5, 0, 0.5) to the zone-boundary point k = (0, 0.5, 0.5). Both edges of the gap belong to the majority spin. The least direct gap within one spin lies at the zone-boundary point k = (0.5, 0, 0.5). Here k is in the reciprocal axes of the conventional cell."]}, "run_times": {"relaxation_and_ground_state": ["The learned potential PET-MAD, first guess at the structure, which DFT may not use (20 atoms): 13 s on 4 vCPUs (Intel Xeon).", "r²SCAN+U single point, 11 runs (20 atoms): from 9 s (18 k-points, light settings) to 31 s (36 k-points, spin-polarised) on 4 vCPUs (Intel Xeon), summing to 3.7 min.", "r²SCAN+U single point, 5 runs (40 atoms, spin-polarised, light settings): from 16 s to 25 s (both of those: 8 k-points) on 16 vCPUs (Intel Xeon), summing to 95 s.", "r²SCAN+U search for the lowest filling of the orbitals, 3 runs (20 atoms, 8 k-points, spin-polarised, light settings): 15 s to 3.9 min each on 4 vCPUs (Intel Xeon), summing to 5.6 min.", "r²SCAN+U relaxation, 5 runs (20 atoms, spin-polarised): from 16 s (36 k-points, 2 steps) to 57 s (36 k-points, 10 steps) on 16 vCPUs (Intel Xeon), summing to 3.4 min.", "r²SCAN+U single point with band energies, 3 runs (20 atoms, spin-polarised): from 24 s (18 k-points, bands at 19 k-points) to 74 s (96 k-points, bands at 67 k-points) on 16 vCPUs (Intel Xeon), summing to 2.4 min.", "r²SCAN+U+SOC single point with band energies (20 atoms, 18 k-points, bands at 19 k-points): 34 s on 16 vCPUs (Intel Xeon).", "Together these used 2.8 vCPU-hours."]}}